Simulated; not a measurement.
{"formula": "(NH4)2MoS4", "space_group": "Pnma", "property": "orbital make-up of the electronic states", "method": {"name": "r²SCAN+rVV10, with Löwdin's projections of the states", "program": "our DFT code", "known_error": "In our tests on 61 crystals, our DFT code and VASP agreed within 0.05 eV on a centre and 1 point on a share nine times in ten, but another choice of orbitals often changes a share by 10 to 60% of itself, and typically moves a centre by 0.1 eV, or by 0.3 for an early metal's d and 0.7 for a metal's p."}, "notes": ["Our DFT code projects the states on free atoms' orbitals, made orthogonal by Löwdin's method, and our own script averages over energy, so counts and shares are approximate.", "A shell's centre is the mean energy of the middle 80% of its filled states, over all its element's atoms, and its marks are the means around their 10% and 90% points. Its count includes its share of the bonds, so a formally empty shell has one too.", "What a shell has below the lowest energy that is counted, as in the 2s bands of N, O and F, is left out, so its count can be short.", "Energies are from the valence-band top, and states are counted down to −12 eV. A shell may have gaps between its marks, so its centre is a mean and needn't be a level. Weight in a distant band can pull a mark far out, and the centre too.", "The shares of the highest filled and the lowest empty state are means over any states that are degenerate with them. Those within 0.3 eV can differ, since a flatter band nearby can outweigh that state.", "The rest of the states lies in shells that aren't named, such as most elements' outer s, or in no orbital, as between the atoms. Most metals' empty p shells aren't projected on, so their neighbours' counts and shares take in part of that weight."], "caution": "The crystal's structure or ground state is in some doubt; see the notes after the results.", "values": {"filled_shells": {"N 2p": {"electrons_per_atom": 4.2, "centre_eV": -8.77, "lower_mark_eV": -8.9, "upper_mark_eV": -8.4}, "H 1s": {"electrons_per_atom": 0.5, "centre_eV": -8.78, "lower_mark_eV": -9.1, "upper_mark_eV": -7.9}, "Mo 4d": {"electrons_per_atom": 4.9, "centre_eV": -3.02, "lower_mark_eV": -7.6, "upper_mark_eV": -2.5}, "S 3p": {"electrons_per_atom": 4.6, "centre_eV": -1.76, "lower_mark_eV": -3.2, "upper_mark_eV": -0.4}}, "shares_within_0.3_eV_of_the_valence_band_top_percent": {"S 3p": 97, "Mo 4d": 1, "the rest": 1}, "shares_within_0.3_eV_of_the_conduction_band_bottom_percent": {"Mo 4d": 53, "S 3p": 38, "H 1s": 3, "the rest": 6}, "shares_of_the_highest_filled_state_percent": {"S 3p": 98, "the rest": 1}, "shares_of_the_lowest_empty_state_percent": {"Mo 4d": 56, "S 3p": 32, "H 1s": 5, "the rest": 6}}, "structure": {"cell": {"a": 9.54, "b": 6.984, "c": 12.017}, "sites": [["N", "4c", 0.0595, 0.25, 0.1563], ["N", "4c", 0.3283, 0.25, 0.8865], ["H", "4c", -0.0081, 0.25, 0.2222], ["H", "4c", 0.2235, 0.25, 0.8672], ["H", "4c", 0.3866, 0.25, 0.8143], ["H", "4c", 0.5034, 0.25, 0.417], ["H", "8d", 0.1227, 0.1308, 0.1593], ["H", "8d", 0.1485, 0.6301, 0.4326], ["Mo", "4c", 0.2411, 0.25, 0.5684], ["S", "4c", 0.2216, 0.25, 0.3885], ["S", "4c", 0.465, 0.25, 0.6166], ["S", "8d", 0.1383, 0.5036, 0.6359]], "relaxed_in": "r²SCAN+rVV10", "starting_structure": "a measured one from the Crystallography Open Database"}, "ground_state": {"method": "r²SCAN+rVV10", "program": "our DFT code", "energy_above_hull_meV_per_atom": 22, "magnetic_order": "none"}, "notes_on_the_results": {"notes": ["The remaining notes are on the crystal's structure and ground state.", "In our tests on crystals of molecules, so narrow a gap in r²SCAN+rVV10 was typically 25 to 40% narrower than HSE06's."]}, "run_times": {"this_property": ["Our DFT code, r²SCAN+rVV10 single point with density of states (60 atoms, 36 k-points, 240-point k-mesh for the density of states): 97 s on 16 vCPUs (Intel Xeon)."]}}